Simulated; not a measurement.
{"formula": "C14H10Co2O10", "space_group": "P-1", "property": "Bader charges", "method": {"name": "r²SCAN+rVV10, with Bader's analysis of the density", "program": "our DFT code", "known_error": "In our tests on over 100 crystals, our DFT code's and VASP's mean charges of an element differed by 0.01 e in the median, and by about 0.3 e at most, in perchlorates, where our DFT code's match a calculation with all the electrons."}, "notes": ["Sites are numbered by element in the order of the structure's list, and are given only where an element's atoms differ by 0.05 e or more.", "A Bader charge is not an oxidation state: in a salt it's usually smaller, and in an alloy it also counts how the atoms share the space.", "Our own script averages the atoms' charges, and gives any maximum of the density on a bond between two like atoms of a non-metal or metalloid to those atoms.", "The remaining notes are on the crystal's structure and ground state.", "In a crystal of molecules, the gap in r²SCAN+rVV10 was typically 35 to 45% narrower than by G₀W₀ in our tests."], "values": {"mean_charges_e": {"Co": 0.66, "H": 0.08, "C": 0.7, "O": -1.19}, "charges_of_unlike_sites_e": {"H1": 0.1, "H2": 0.08, "H3": 0.09, "H4": 0.06, "H5": 0.05, "H6": 0.11, "H7": 0.05, "H8": 0.07, "H9": 0.09, "H10": 0.08, "C1": 1.05, "C2": 1.02, "C3": 1.63, "C4": 0.49, "C5": 1.03, "C6": -0.03, "C7": -0.27, "C8": 1.01, "C9": -0.26, "C10": 0.49, "C11": -0.03, "C12": 1.02, "C13": 1.63, "C14": 1.03, "O1": -1.14, "O2": -1.24, "O3": -1.19, "O4": -1.2, "O5": -1.2, "O6": -1.18, "O7": -1.2, "O8": -1.14, "O9": -1.24, "O10": -1.18}, "mean_basin_volumes_Å3": {"Co": 10.4, "H": 6.4, "C": 9.1, "O": 18.4}}, "structure": {"cell": {"a": 8.743, "b": 9.243, "c": 12.221, "alpha": 72.18, "beta": 88.31, "gamma": 63.55}, "sites": [["Co", "2i", 0.0773, 0.0177, 0.264], ["Co", "2i", 0.3263, 0.0287, 0.3416], ["H", "2i", 0.0043, 0.394, 0.064], ["H", "2i", 0.1217, 0.3965, 0.6381], ["H", "2i", 0.1833, 0.4082, 0.1154], ["H", "2i", 0.3067, 0.3113, 0.7363], ["H", "2i", 0.2001, 0.1853, 0.7395], ["H", "2i", 0.2972, 1.0029, 0.0214], ["H", "2i", 0.3243, 0.5959, 0.8799], ["H", "2i", 0.4414, 0.5468, 0.7626], ["H", "2i", 0.4891, 0.964, 0.097], ["H", "2i", 0.4518, 0.4723, 0.1096], ["C", "2i", 0.0634, 0.9248, 0.858], ["C", "2i", 0.0705, 0.8805, 0.6478], ["C", "2i", 0.0742, 0.3836, 0.8125], ["C", "2i", 0.0872, 0.3632, 0.1414], ["C", "2i", 0.1432, 0.7926, 0.3197], ["C", "2i", 0.1816, 0.3142, 0.726], ["C", "2i", 0.169, 0.1783, 0.2013], ["C", "2i", 0.2267, 0.1426, 0.4391], ["C", "2i", 0.2719, 0.026, 0.1887], ["C", "2i", 0.3732, 0.9466, 0.1065], ["C", "2i", 0.4444, 0.5119, 0.8563], ["C", "2i", 0.4431, 0.8085, 0.4275], ["C", "2i", 0.4783, 0.3301, 0.9096], ["C", "2i", 0.493, 0.0829, 0.3064], ["O", "2i", -0.0158, 0.4462, 0.2191], ["O", "2i", 0.0431, 0.301, 0.9], ["O", "2i", 0.1563, 0.8817, 0.9386], ["O", "2i", 0.1621, 0.8095, 0.5922], ["O", "2i", 0.16, 0.2186, 0.4996], ["O", "2i", 0.1856, 0.6491, 0.352], ["O", "2i", 0.3994, 0.8801, 0.721], ["O", "2i", 0.4207, 0.7665, 0.1514], ["O", "2i", 0.4239, 0.274, -0.0037], ["O", "2i", 0.4822, 0.3324, 0.518]], "relaxed_in": "r²SCAN+rVV10", "starting_structure": "a measured one from the Crystallography Open Database"}, "ground_state": {"method": "r²SCAN+rVV10", "program": "our DFT code", "energy_above_hull_meV_per_atom": 298, "magnetic_order": "none"}, "notes_on_the_results": {"notes": ["The basins leave out 5% of the cell, where the density is under 0.001 electrons per bohr³.", "The remaining notes are on the crystal's structure and ground state.", "Its volume ends 10% smaller than in the measured structure from which it began. The calculation leaves out thermal and zero-point expansion."]}, "run_times": {"this_property": ["Our DFT code, r²SCAN+rVV10 single point with Bader charges (72 atoms, 60 k-points): 71 s on 16 vCPUs (Intel Xeon)."]}}